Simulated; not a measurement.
{"formula": "DyNi4Si", "space_group": "Cmmm", "property": "electric field gradients and quadrupole couplings", "method": {"name": "r²SCAN", "program": "our DFT code", "known_error": "In our tests on 74 crystals, 83 quadrupole couplings of various elements lay typically 10% from the measured ones, and within 25% four times in five, though small ones can be far off."}, "notes": ["The gradients are for atoms at rest. Vzz is the tensor's principal value of largest size. A coupling is the size of eQVzz/h, for the isotope's tabulated quadrupole moment Q (Stone, IAEA, INDC(NDS)-0833, 2021). A site's number counts its element's sites in the structure's order.", "In our tests on five metals of lanthanides with 4f in the core, each relaxed in both codes, our DFT code's and VASP's gradients at atoms other than the lanthanide and Pt differed by up to a quarter, and small ones and their asymmetries by more.", "Any hyperfine field from the 4f moments of Dy is left out.", "The remaining notes are on the crystal's structure and ground state.", "Dy is calculated as trivalent, with its 4f electrons held in the core, so their moment and levels are left out. Its PAW file is pslibrary's, regenerated with an added f projector that was set by agreement with VASP."], "caution": "Some of these results are doubtful; see the notes after them.", "values": {"sites": {"Dy": {"Vzz_1e21_V_per_m2": null}, "Ni1": {"Vzz_1e21_V_per_m2": 2.45, "asymmetry": 0.02, "Vzz_axis": "at 50° to its shortest bond (to Si)", "isotope": "61Ni", "quadrupole_coupling_size_MHz": 9.59, "highest_NQR_line_MHz": 4.8}, "Ni2": {"Vzz_1e21_V_per_m2": -1.09, "asymmetry": 0.73, "Vzz_axis": "along b (towards a neighbouring Ni)", "isotope": "61Ni", "quadrupole_coupling_size_MHz": 4.25, "highest_NQR_line_MHz": 2.31}, "Si": {"Vzz_1e21_V_per_m2": 2.77, "asymmetry": 0.14}}}, "structure": {"cell": {"a": 5.01, "b": 8.085, "c": 3.915}, "sites": [["Dy", "2a", 0, 0, 0], ["Ni", "4f", 0.25, 0.25, 0.5], ["Ni", "4i", 0, 0.3411, 0], ["Si", "2c", 0.5, 0, 0.5]], "relaxed_in": "r²SCAN", "starting_structure": "a calculated one from the Materials Project"}, "ground_state": {"method": "r²SCAN", "program": "our DFT code", "energy_above_hull_meV_per_atom": 0, "magnetic_order_without_4f_moments": "none"}, "notes_on_the_results": {"notes": ["In 10²¹ V/m², Vzz comes out as +16.5 (asymmetry 0.11) at Dy. That isn't given as a value, since the 4f electrons are frozen as a round shell, which leaves out their own gradient.", "By Löwdin's projections, Ni1's d orbitals hold 8.87 electrons, and dxy + dx²−y² − (dxz + dyz)/2 − dz² is −0.07, with z along the axis of Vzz; Ni2's d orbitals hold 8.89 electrons, and dxy + dx²−y² − (dxz + dyz)/2 − dz² is −0.08, with z along the axis of Vzz. These counts move charge from anions to cations, so they compare only between sites with like neighbours, and to about 0.03 electron. A positive imbalance makes Vzz more positive, but uneven p orbitals, which aren't counted, often outweigh it.", "The gradient at Ni1 and Ni2 is less sure than the known error says. In our repeats of gradients over 0.3 × 10²¹ V/m² that passed our other checks, our DFT code's and VASP's sizes differed by over a quarter at 17 of 48 sites of Ni and 12 of 44 of Ir, against 4% of all others.", "At Si, a coarser mesh of k-points may change the gradient by up to a quarter, or by 0.04 × 10²¹ V/m² where it is small."]}, "run_times": {"this_property": ["Our DFT code, r²SCAN single point with electric field gradients (6 atoms, 4,992 k-points): 24 s on 16 vCPUs (AMD EPYC).", "Our DFT code, r²SCAN single point with electric field gradients (6 atoms, 2,376 k-points): 42 s on 4 vCPUs (AMD EPYC).", "Our DFT code, r²SCAN single point (6 atoms, 1,080 k-points): 24 s on 4 vCPUs (AMD EPYC).", "Together these used 11 vCPU-minutes."]}}